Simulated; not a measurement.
{"series": "Capture at the (+3/+2) level of defects on a site of O in monoclinic ZrO₂", "what_changes": "the atom that is put in", "about": "These values are gathered from the members' own records, and the series may have further members that aren't given here. A pair of members is compared in the methods that have both. The methods disagree on it if two put it in opposite orders, each by more than any stated margin, and it's otherwise too close to tell if one is within that margin. Signs are counted likewise. A percentage is null where the mean size is within the margin. Agreement between methods doesn't show that they're right.", "quantities": [{"quantity": "the level above the valence band, in eV", "methods_and_checks": ["DFT, in supercells of 120 to 224 sites, with the screened hybrid HSE06, r²SCAN with 1/ε∞ of exact exchange (DD-r²SCAN), the middle-range hybrid HISS and plain r²SCAN. Each has its own band edges and its own curves, along the line between the two charges' minima. A small v is a vacancy. HSE06's levels passed their lab check, missing 55 measured ones, mostly in Si, Ge and GaN, by 0.13 eV on average (10% of the gap), while HISS's and r²SCAN's failed it. HSE06's differences within a host missed by 0.14 eV, nearly their own mean size, its only three in oxides were about 0.4 eV too shallow, and no gate oxide or silicon nitride was checked."], "members": [{"member": "C_O", "note": "It lies on site 2 of O's 2 kinds (3 Zr at a mean 2.09 Å in the crystal). +2 is never the stable charge. Its own record has further notes. In C_O(+3), C has left its site.", "HSE06": 3.09, "DD-r²SCAN": 3.32, "HISS": 3.56, "r²SCAN": 2.26}, {"member": "S_O", "note": "It lies on site 2 of O's 2 kinds (3 Zr at a mean 2.09 Å in the crystal). +3 is never the stable charge. Its own record has further notes. In S_O(+3), S has left its site. In S_O(+2), S has left its site.", "HSE06": 1.07, "DD-r²SCAN": 1.41, "HISS": 1.48, "r²SCAN": 0.45}, {"member": "Cl_O", "note": "It lies on site 2 of O's 2 kinds (3 Zr at a mean 2.09 Å in the crystal). +2 is never the stable charge. Its own record has further notes. In Cl_O(+3), Cl has left its site. It's outside the gap in r²SCAN. The search for starts, in HSE06 or r²SCAN, met a state well under its own lowest Cl_O(+3), at this charge or another, in which the host had rearranged further or another defect had formed. That state wasn't taken as a start.", "HSE06": 0.8, "DD-r²SCAN": 0.88, "HISS": 1.17, "r²SCAN": -0.12}, {"member": "Se_O", "note": "It lies on site 2 of O's 2 kinds (3 Zr at a mean 2.09 Å in the crystal). +3 is never the stable charge. Its own record has further notes. In Se_O(+3), Se has left its site. In Se_O(+2), Se has left its site.", "HSE06": 1.38, "DD-r²SCAN": 1.71, "HISS": 1.8, "r²SCAN": 0.71}], "agreement": {"margin": 0.03, "all methods": {"on_each_member's_sign": {"agree": 3, "disagree": 1}, "on_each_pair's_order": {"agree": 6, "disagree": 0}}, "DD-r²SCAN against HSE06": {"on_each_member's_sign": {"agree": 4, "disagree": 0}, "on_each_pair's_order": {"agree": 6, "disagree": 0}, "mean_difference": 0.245, "mean_absolute_difference_as_percent_of_the_mean_size": 15.5, "mean_absolute_difference_in_changes_between_members_as_percent_of_their_mean_size": 12.3}, "HISS against HSE06": {"on_each_member's_sign": {"agree": 4, "disagree": 0}, "on_each_pair's_order": {"agree": 6, "disagree": 0}, "mean_difference": 0.418, "mean_absolute_difference_as_percent_of_the_mean_size": 26.3, "mean_absolute_difference_in_changes_between_members_as_percent_of_their_mean_size": 4.3}, "r²SCAN against HSE06": {"on_each_member's_sign": {"agree": 3, "disagree": 1}, "on_each_pair's_order": {"agree": 6, "disagree": 0}, "mean_difference": -0.76, "mean_absolute_difference_as_percent_of_the_mean_size": 47.9, "mean_absolute_difference_in_changes_between_members_as_percent_of_their_mean_size": 14.8}}}, {"quantity": "the mean of the two charges' relaxation energies, in eV", "methods_and_checks": ["DFT, in supercells of 120 to 224 sites, with the screened hybrid HSE06, r²SCAN with 1/ε∞ of exact exchange (DD-r²SCAN), the middle-range hybrid HISS and plain r²SCAN. Each has its own band edges and its own curves, along the line between the two charges' minima. A small v is a vacancy. These missed their lab check: 20 in HSE06, mostly in GaN, were too large by 0.17 eV on average (53% of their mean), as an offset and not a factor, though changes within a host were good to 28%."], "members": [{"member": "C_O", "note": "It lies on site 2 of O's 2 kinds (3 Zr at a mean 2.09 Å in the crystal). +2 is never the stable charge. Its own record has further notes. In C_O(+3), C has left its site. HSE06's, DD-r²SCAN's, HISS's and r²SCAN's rest on an extended curve.", "HSE06": 2.76, "DD-r²SCAN": 2.91, "HISS": 3.13, "r²SCAN": 2.49}, {"member": "S_O", "note": "It lies on site 2 of O's 2 kinds (3 Zr at a mean 2.09 Å in the crystal). +3 is never the stable charge. Its own record has further notes. In S_O(+3), S has left its site. In S_O(+2), S has left its site.", "HSE06": 1.05, "DD-r²SCAN": 1.09, "HISS": 1.16, "r²SCAN": 0.92}, {"member": "Cl_O", "note": "It lies on site 2 of O's 2 kinds (3 Zr at a mean 2.09 Å in the crystal). +2 is never the stable charge. Its own record has further notes. In Cl_O(+3), Cl has left its site. DD-r²SCAN's and HISS's rest on an extended curve. In HSE06 and r²SCAN the relaxation energy of Cl_O(+3) is from a calculated point that the curves leave out, where the carrier has partly spread.", "HSE06": 2.87, "DD-r²SCAN": 3.04, "HISS": 3.51}, {"member": "Se_O", "note": "It lies on site 2 of O's 2 kinds (3 Zr at a mean 2.09 Å in the crystal). +3 is never the stable charge. Its own record has further notes. In Se_O(+3), Se has left its site. In Se_O(+2), Se has left its site.", "HSE06": 0.99, "DD-r²SCAN": 1.03, "HISS": 1.1, "r²SCAN": 0.87}]}, {"quantity": "the classical barrier to capturing an electron, in eV, where the level is in the gap and the curves give one under 2.5", "methods_and_checks": ["DFT, in supercells of 120 to 224 sites, with the screened hybrid HSE06, r²SCAN with 1/ε∞ of exact exchange (DD-r²SCAN), the middle-range hybrid HISS and plain r²SCAN. Each has its own band edges and its own curves, along the line between the two charges' minima. A small v is a vacancy. These missed their lab check: half of 16 in HSE06 were 0.12 to 2.3 eV where the measured activation energy is under 0.09, so a high one doesn't show that the real capture is slow."], "members": [{"member": "C_O", "note": "It lies on site 2 of O's 2 kinds (3 Zr at a mean 2.09 Å in the crystal). +2 is never the stable charge. Its own record has further notes. In C_O(+3), C has left its site. HSE06's is 0.1 to 0.4, by where the extension begins."}, {"member": "S_O", "note": "It lies on site 2 of O's 2 kinds (3 Zr at a mean 2.09 Å in the crystal). +3 is never the stable charge. Its own record has further notes. In S_O(+3), S has left its site. In S_O(+2), S has left its site."}, {"member": "Cl_O", "note": "It lies on site 2 of O's 2 kinds (3 Zr at a mean 2.09 Å in the crystal). +2 is never the stable charge. Its own record has further notes. In Cl_O(+3), Cl has left its site. HSE06's, DD-r²SCAN's and HISS's rest on an extended curve."}, {"member": "Se_O", "note": "It lies on site 2 of O's 2 kinds (3 Zr at a mean 2.09 Å in the crystal). +3 is never the stable charge. Its own record has further notes. In Se_O(+3), Se has left its site. In Se_O(+2), Se has left its site."}]}, {"quantity": "the classical barrier to capturing a hole, in eV, where the level is in the gap and the curves give one under 2.5", "methods_and_checks": ["DFT, in supercells of 120 to 224 sites, with the screened hybrid HSE06, r²SCAN with 1/ε∞ of exact exchange (DD-r²SCAN), the middle-range hybrid HISS and plain r²SCAN. Each has its own band edges and its own curves, along the line between the two charges' minima. A small v is a vacancy. These missed their lab check: half of 16 in HSE06 were 0.12 to 2.3 eV where the measured activation energy is under 0.09, so a high one doesn't show that the real capture is slow."], "members": [{"member": "C_O", "note": "It lies on site 2 of O's 2 kinds (3 Zr at a mean 2.09 Å in the crystal). +2 is never the stable charge. Its own record has further notes. In C_O(+3), C has left its site. HSE06's is not found, as the level stops moving. r²SCAN's rests on an extended curve."}, {"member": "S_O", "note": "It lies on site 2 of O's 2 kinds (3 Zr at a mean 2.09 Å in the crystal). +3 is never the stable charge. Its own record has further notes. In S_O(+3), S has left its site. In S_O(+2), S has left its site.", "HSE06": 0.0, "DD-r²SCAN": 0.04, "HISS": 0.03, "r²SCAN": 0.05}, {"member": "Cl_O", "note": "It lies on site 2 of O's 2 kinds (3 Zr at a mean 2.09 Å in the crystal). +2 is never the stable charge. Its own record has further notes. In Cl_O(+3), Cl has left its site."}, {"member": "Se_O", "note": "It lies on site 2 of O's 2 kinds (3 Zr at a mean 2.09 Å in the crystal). +3 is never the stable charge. Its own record has further notes. In Se_O(+3), Se has left its site. In Se_O(+2), Se has left its site.", "HSE06": 0.06, "r²SCAN": 0.0}]}]}